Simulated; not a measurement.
{"formula": "SrCaAuAs", "space_group": "F-43m", "property": "lattice thermal conductivity", "of": {"temperature_K": 600}, "method": {"name": "the phonons' Boltzmann equation with three-phonon, four-phonon and isotope scattering, and wave-like tunnelling between branches, on forces from r²SCAN+rVV10", "program": "The DFT code, phono3py 4.13 and FourPhonon 1.3, with our own scripts for the force constants", "known_error": "In our tests near 300 K, some in PBEsol, crystals that were too anharmonic for this method or had imaginary modes came out at 0.3 to 4 times the measured value."}, "notes": ["Sr and Ca are ordered here on sites with like surroundings, over which a real sample may mix them at random. The conductivity is the ordered model's. Scattering by disorder is left out, so the disordered alloy's may be several times lower, above all where it mixes unlike masses.", "Wavevectors q are in the reciprocal axes of the conventional cell.", "The values leave out spin–orbit coupling."], "caution": "Some of these results are doubtful; see the notes after them.", "structure": {"cell": {"a": 7.382}, "sites": [["Sr", "4a", 0, 0, 0], ["Ca", "4b", 0.5, 0.5, 0.5], ["Au", "4c", 0.25, 0.25, 0.25], ["As", "4d", 0.75, 0.75, 0.75]], "relaxed_in": "r²SCAN+rVV10", "starting_structure": "a calculated one from the Alexandria database"}, "values": {"conductivity_W_per_m_K": null}, "ground_state": {"method": "r²SCAN+rVV10", "program": "dft", "energy_above_hull_meV_per_atom": 81, "magnetic_order": "none"}, "notes_on_the_results": {"notes": ["The conductivity isn't settled, since in displacements as large as thermal motion's at 600 K the cubic forces are 32.7% of the harmonic ones, and we trust force constants of the lattice at rest only up to 30%. The fitted force constants give no imaginary phonon.", "Its phonons' widths are on average 14.2% of their frequencies, where we trust this perturbation theory only up to 8%. The solution itself came to 0.61 W/(m K), as a mean over directions. That and the figures below may be far off, and count as no values. In our tests, crystals that were too anharmonic mostly came out at 0.4 to 0.9 times their measured conductivities, but CuI at 4 times. The force constants were fitted to the forces in 84 randomly displaced supercells, with Born charges found by perturbation theory with r²SCAN.", "The heat capacity is 1.64 MJ/(m³ K). In displacements as large as classical thermal motion's, the cubic forces are 33% of the harmonic ones. The strongest bonds set that figure, which says little of a loosely held atom. Over all the modes, most of which carry little heat, the phonons' widths are on average 14.2% of their frequencies. Four-phonon collisions make 22% of the scattering of those that carry the heat.", "Half of the heat is carried by phonons below 39 cm⁻¹, and nine tenths below 157, in a spectrum that reaches 208 and whose widest gap runs from 51 to 69. Half is carried by free paths of over 2.2 nm, in modes that hold 1.9% of the heat capacity. Half is carried by phonons that are faster than 1.7 km/s, and half by those that live longer than 1.4 ps. These medians follow whichever modes still carry the heat, so more scattering can raise them.", "By frequency, in steps of 20 cm⁻¹ from zero, the shares of the heat are 27, 23, 1, 2, 9, 14, 10, 4 and 5%, with 4% above 180. By branch, counted from the lowest at each wavevector, the first 6 carry 15, 20, 17, 2, 4 and 13%, and the other 6 together 30%.", "These are the 8 modes with the largest shares of the heat on this mesh of 3,375 wavevectors, each with its number of equivalent wavevectors, its frequency, speed and lifetime, and their joint share: branch 3 at q = (2/15, 0, 0), ×6, 23 cm⁻¹, 3.4 km/s, 18 ps, 6.0%; branch 3 at q = (1/15, 1/15, 1/15), ×8, 18 cm⁻¹, 3.2 km/s, 13 ps, 5.3%; branch 2 at q = (2/15, 2/15, 0), ×12, 20 cm⁻¹, 1.9 km/s, 29 ps, 5.2%; branch 2 at q = (1/15, 1/15, 1/15), ×8, 12 cm⁻¹, 2.2 km/s, 26 ps, 4.9%; branch 1 at q = (1/15, 1/15, 1/15), ×8, 12 cm⁻¹, 2.2 km/s, 26 ps, 4.9%; branch 2 at q = (1/5, 1/15, 1/15), ×24, 20 cm⁻¹, 1.8 km/s, 9.4 ps, 2.7%; branch 1 at q = (1/5, 1/15, 1/15), ×24, 19 cm⁻¹, 1.8 km/s, 8.3 ps, 2.2%; branch 3 at q = (1/5, 1/15, 1/15), ×24, 34 cm⁻¹, 2.5 km/s, 3.5 ps, 1.9%. The modes nearest Γ also stand for the longer waves that the mesh misses, so their shares, and those of the lowest frequencies, depend on the mesh. The four-phonon rates are sampled at random, so the lifetime and share of a mode that is scattered mostly that way can be far off.", "It would be 22% higher without four-phonon scattering, the same with one isotope of each element, and 1% lower by relaxation times, which treat every collision as resisting the flow. Tunnelling between modes gives 29% of it, or 0.18 W/(m K), which is left out of the shares of the heat above. Our own correction for the longest sound waves, which phono3py's mesh samples poorly, gives 8% of the conductivity. In grains of 100 nm, whose walls scatter every phonon, it is 0.55 W/(m K), or 90% as much. That includes 0.18 W/(m K) of tunnelling, which was calculated again with the walls' scattering added to the modes' widths. Of the heat in those grains, tunnelling aside, half is carried below 87 cm⁻¹ and nine tenths below 162, and the lowest three branches carry 44%. Tunnelling isn't calculated again for the mean values without four-phonon scattering and with one isotope of each element, but is held at 0.18 W/(m K).", "By the fitted force constants, the lowest optical mode at Γ is 69 cm⁻¹, with 49% of its kinetic energy on Au, 32% on As and 13% on Sr; and the lowest mode of the waves that double the cell, at L, is 39 cm⁻¹, moving the atoms mostly across the wavevector, with 92% of its kinetic energy on Au. Under 40 cm⁻¹ the fit can be off by tens of cm⁻¹, and can hide a weak instability. A mode can be low because its atoms are heavy, so these shares needn't show which atom is held most loosely.", "At 600 K its phonons are strongly damped. Heat then also shifts their frequencies, which is left out, and can change the value by a third or more.", "A separate calculation of its harmonic spectrum, by frozen waves, found no imaginary mode at its own wavevectors.", "The remaining notes are on the crystal's structure and ground state.", "At its size, the gap in r²SCAN+rVV10 is typically 20 to 40% too narrow, by our tests, and can be under half the real one."]}, "run_times": {"this_property": ["Drawing of randomly displaced supercells: 1 s on 4 vCPUs (AMD EPYC).", "r²SCAN+rVV10 single point, 88 runs: from 8 s (20 atoms, 36 k-points) to 32 s (32 atoms, 30 k-points) on 16 vCPUs, summing to 27 min.", "r²SCAN DFPT permittivity and Born charges with their ground state (4 atoms, 6×6×6 k-mesh, 10×10×10 k-mesh for the density and further k-points of its own for the field's response): 1.7 min on 4 vCPUs (AMD EPYC).", "phono3py and FourPhonon, phonon Boltzmann transport with three-phonon scattering and randomly sampled four-phonon processes, after a fit of force constants to given forces (4 atoms, 3,375 three-phonon q-points): 76 s on 16 vCPUs (Intel Xeon).", "Together these used 7.7 vCPU-hours."]}}